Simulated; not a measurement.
{"material": "amorphous SiO₂/largely crystalline HfO₂ with an oxide layer of 75% Ge and 25% Nb", "family": "dipole layers between amorphous silica and largely crystalline hafnia", "design": {"dopant": "Nb", "codopant": "Ge", "share": 75}, "added_cations_1e14_per_cm2": {"Ge": 5.44, "Nb": 1.81}, "method": "Learned potentials made this structure. NEP89 quenched the two films, and PET-MAD relaxed them, and then, with every mass set to 25 u, melted the middle of the stack at 5000 K, held it at 3200 K for 4.5 ps, cooled it to 1400 K in 9 ps and then to 100 K, and relaxed it. r²SCAN at 500 eV (PAW, Γ point, dipole correction) then relaxed it for up to 12 steps, towards 0.12 eV/Å. Atoms tagged 0 stayed where the potentials put them, and those tagged 2 moved as one body. The undoped stacks' and crystalline oxides' values were calculated beforehand in the DFT code, with the same PAW files. A threshold shift is the vacuum step of a blank, which is the same stack with a layer of HfO₂, less this stack's.", "check_against_measurements": "This method missed its check: for six elements, differences between mean shifts were 0.32 V off, where 0.25 was allowed and predicting no change gives 0.44. That supports a large change's direction, and not its size. The other quantities are unchecked. No measured shift was compared for Ge. No measured shift was compared for Nb.", "limits": "There is no silicon channel, gate metal or fixed charge, and the layer was put at the interface by hand. The potentials have no explicit long-range electrostatics. PET-MAD's energies favour large dipoles more than r²SCAN's do, so it probably exaggerates differences between layers. The slab's free faces can set its gap. The melt's height is fixed by an assumed volume for each oxide, which the added thickness mostly repeats.", "note": "This is one small glass. Its step scatters from glass to glass by 0.6 to 1.2 V, depending on the layer, so only the mean of many is a prediction. A state's shares are as the DFT code divides it among the atoms, and another division would give other shares.", "zero_of_the_shifts": "The blank only adds HfO₂ to HfO₂, which should shift nothing, yet its vacuum step lies 0.26 ± 0.05 V from that of the stack with no layer, for an unknown cause. So the zero of these shifts is unsure by about that much, and those from the blank were mostly more negative than the measured ones. This layer's mean shift is negative from the blank and positive from the stack with no layer, so the calculation doesn't show which way it moves a threshold.", "threshold_shift_of_all_cells_V": {"mean": -0.084, "standard_error": 0.078, "cells": 128, "mean_from_the_stack_with_no_layer": 0.18}, "r2SCAN": {"vacuum_step_hafnia_less_silica_eV": -2.2, "slab_gap_eV": 3.666, "highest_filled_state_shares": {"O": 0.94, "Si": 0.01, "Hf": 0.02, "Ge": 0.01, "Nb": 0.02}, "lowest_empty_state_shares": {"O": 0.35, "Si": 0.01, "Hf": 0.07, "Ge": 0.02, "Nb": 0.56}, "threshold_shift_V": 0.583, "largest_force_left_eV_per_angstrom": 0.12, "dopants": {"Ge": {"effective_coordination_number": 4.08, "oxygen_bond_angstrom": 1.761, "share_of_its_oxygens_on_Si": 0.41, "share_of_its_oxygens_on_Hf": 0.5}, "Nb": {"effective_coordination_number": 4.07, "oxygen_bond_angstrom": 1.875, "share_of_its_oxygens_on_Si": 0.56, "share_of_its_oxygens_on_Hf": 0.22}}, "Si_O_Si_bridges": 39, "oxygens_on_one_Si": 18, "O_O_bonds": 0}, "structure_from_the_learned_potentials": {"cell_angstrom": [10.5, 10.5, 29.0], "elements": "O O O O Si O Si O O O O O Si O O Si Si Si O Si Si O O O Si O Si O O Si O O O Si O O O O O Si Si O O Si O O O O O Si Si O O O O O O Si Si O Si O O O Si Si O O Si O O Si O O Hf Hf O O O O O O O O O Hf Hf O Hf O Hf Hf Hf Hf O O Hf O Hf O O O O O O O O Hf Hf O Hf Hf Hf O O O Hf O O O O O O Hf O Hf O O O O O O Hf Hf O O O Hf O O O O Hf Hf Ge O Nb O Ge O O O O O O O Ge O O O O O O Ge Ge Nb O O Ge", "tags": "1011000011011110101110010000111011011111000100010111010000001110010100101121121211222112121112222122121112122222112222212112111112122121111222121111111111111111111111111", "positions_angstrom": [[3.006, 7.747, 10.318], [8.443, 6.073, 7.719], [9.006, 5.346, 12.87], [4.456, 9.716, 11.048], [9.724, 2.888, 8.2], [2.887, 0.908, 7.905], [4.263, 3.494, 6.873], [10.034, 6.24, 5.709], [0.567, 9.063, 10.129], [0.353, 1.439, 11.62], [4.219, 4.968, 6.206], [10.224, 6.361, 10.246], [3.553, 1.81, 9.138], [4.707, 5.751, 10.388], [10.269, 9.196, 16.286], [7.697, 0.242, 5.73], [1.518, 2.542, 11.502], [8.454, 5.959, 6.086], [6.375, 0.641, 11.989], [0.972, 5.432, 10.907], [4.923, 5.912, 11.999], [3.634, 6.554, 8.068], [2.22, 6.694, 5.903], [8.858, 10.469, 11.223], [1.938, 1.7, 6.818], [7.77, 4.581, 5.496], [6.352, 8.117, 5.99], [4.83, 7.526, 5.845], [6.437, 5.556, 12.397], [5.668, 0.156, 10.636], [7.942, 5.344, 10.286], [3.028, 2.708, 6.117], [8.887, 8.724, 8.873], [9.101, 5.629, 9.187], [8.655, 2.882, 7.013], [9.274, 1.959, 9.477], [4.611, 7.455, 12.386], [0.643, 3.878, 11.194], [2.499, 2.063, 10.316], [9.339, 1.507, 11.054], [7.491, 9.409, 8.373], [9.236, 10.458, 5.287], [0.541, 7.594, 7.804], [3.631, 8.488, 11.606], [6.641, 9.567, 5.258], [3.904, 3.24, 8.465], [10.012, 4.357, 8.835], [6.692, 9.856, 9.679], [6.643, 8.289, 7.573], [3.404, 6.348, 9.62], [7.89, 5.948, 11.824], [4.861, 7.736, 15.584], [7.672, 0.173, 7.364], [7.806, 1.566, 14.608], [0.144, 10.117, 7.571], [0.609, 8.67, 5.403], [5.844, 3.1, 6.702], [0.024, 8.908, 8.652], [0.727, 7.261, 6.204], [7.322, 1.73, 5.178], [9.506, 7.807, 16.527], [2.384, 2.753, 12.839], [2.141, 5.373, 9.802], [1.306, 0.767, 5.646], [0.179, 10.134, 5.941], [3.222, 7.709, 15.787], [0.671, 2.4, 7.619], [8.085, 7.544, 11.672], [3.73, 6.478, 6.47], [7.495, 7.1, 5.444], [4.967, 1.29, 9.711], [7.357, 3.101, 6.084], [10.067, 7.161, 17.91], [9.649, 2.101, 20.185], [7.34, 7.144, 23.394], [3.939, 1.664, 17.788], [1.859, 1.951, 19.974], [8.488, 1.894, 23.822], [7.555, 5.255, 19.779], [8.814, 3.646, 22.009], [7.255, 1.376, 19.82], [1.42, 6.061, 12.332], [3.237, 5.391, 23.819], [0.84, 3.642, 21.816], [0.801, 8.894, 23.774], [1.463, 0.015, 19.691], [1.029, 0.195, 16.365], [8.489, 8.892, 23.822], [7.976, 3.286, 19.939], [6.088, 3.646, 21.809], [5.794, 10.381, 19.682], [3.933, 2.556, 14.053], [3.618, 7.159, 19.155], [7.34, 3.644, 23.395], [3.243, 8.898, 23.818], [6.047, 8.896, 23.763], [4.679, 8.896, 22.289], [3.954, 0.602, 13.773], [9.931, 8.895, 22.3], [3.242, 1.895, 23.818], [7.989, 0.446, 17.348], [3.559, 3.644, 22.001], [7.432, 9.067, 19.548], [8.817, 4.259, 15.549], [0.366, 4.166, 17.767], [3.564, 7.145, 22.009], [5.738, 2.907, 13.382], [4.679, 1.896, 22.288], [7.343, 0.143, 23.395], [0.798, 1.896, 23.777], [9.931, 1.895, 22.301], [2.093, 3.643, 23.399], [8.78, 0.129, 19.181], [0.084, 0.365, 18.32], [8.812, 7.148, 22.004], [6.043, 5.395, 23.766], [2.093, 7.144, 23.4], [6.09, 7.143, 21.807], [0.842, 7.147, 21.815], [8.229, 3.149, 17.989], [3.563, 0.147, 22.002], [2.127, 5.768, 19.551], [7.865, 7.953, 16.709], [2.097, 0.144, 23.4], [4.851, 5.84, 20.154], [6.601, 6.918, 19.816], [2.528, 6.894, 14.614], [2.873, 3.429, 18.036], [2.539, 0.215, 17.91], [0.795, 5.399, 23.767], [5.534, 1.955, 16.52], [8.485, 5.397, 23.818], [4.676, 5.394, 22.291], [1.841, 3.564, 16.307], [6.047, 1.897, 23.762], [4.738, 8.733, 20.223], [10.224, 5.256, 20.228], [1.29, 3.84, 19.646], [10.122, 9.085, 20.166], [8.816, 0.144, 22.009], [0.841, 0.143, 21.819], [6.09, 0.144, 21.809], [0.488, 7.119, 19.641], [9.927, 5.398, 22.294], [7.078, 1.879, 13.011], [9.709, 6.883, 15.217], [6.094, 8.622, 16.67], [2.938, 7.168, 17.262], [9.5, 3.374, 16.886], [4.607, 1.513, 19.705], [2.092, 8.471, 19.616], [0.175, 2.188, 16.238], [0.842, 4.688, 14.593], [2.836, 1.887, 15.912], [3.873, 4.965, 12.789], [2.476, 9.005, 12.592], [9.686, 5.338, 14.467], [10.314, 8.686, 12.976], [8.383, 2.457, 11.984], [2.673, 9.26, 15.565], [5.551, 7.314, 18.159], [1.11, 0.413, 14.382], [6.353, 9.958, 15.382], [2.385, 5.411, 13.726], [6.934, 0.993, 16.033], [9.595, 8.737, 11.445], [5.255, 10.018, 17.773], [3.198, 4.302, 15.038], [2.549, 10.102, 13.918]]}, "structure_after_r2SCAN": {"cell_angstrom": [10.5, 10.5, 29.0], "elements": "O O O O Si O Si O O O O O Si O O Si Si Si O Si Si O O O Si O Si O O Si O O O Si O O O O O Si Si O O Si O O O O O Si Si O O O O O O Si Si O Si O O O Si Si O O Si O O Si O O Hf Hf O O O O O O O O O Hf Hf O Hf O Hf Hf Hf Hf O O Hf O Hf O O O O O O O O Hf Hf O Hf Hf Hf O O O Hf O O O O O O Hf O Hf O O O O O O Hf Hf O O O Hf O O O O Hf Hf Ge O Nb O Ge O O O O O O O Ge O O O O O O Ge Ge Nb O O Ge", "tags": "1011000011011110101110010000111011011111000100010111010000001110010100101121121211222112121112222122121112122222112222212112111112122121111222121111111111111111111111111", "positions_angstrom": [[2.871, 7.729, 10.269], [8.443, 6.073, 7.719], [8.877, 5.338, 12.659], [4.37, 9.676, 10.932], [9.724, 2.888, 8.2], [2.887, 0.908, 7.905], [4.263, 3.494, 6.873], [10.034, 6.24, 5.709], [0.53, 9.064, 10.14], [0.316, 1.451, 11.582], [4.219, 4.968, 6.206], [10.111, 6.372, 10.207], [3.532, 1.822, 9.144], [4.52, 5.708, 10.444], [9.707, 9.295, 16.008], [7.697, 0.242, 5.73], [1.443, 2.594, 11.47], [8.454, 5.959, 6.086], [6.271, 0.566, 11.98], [0.86, 5.405, 10.788], [4.77, 5.948, 12.035], [3.634, 6.554, 8.068], [2.22, 6.694, 5.903], [8.812, 10.473, 11.243], [1.938, 1.7, 6.818], [7.77, 4.581, 5.496], [6.352, 8.117, 5.99], [4.83, 7.526, 5.845], [6.311, 5.632, 12.357], [5.602, 0.115, 10.593], [7.815, 5.303, 10.187], [3.028, 2.708, 6.117], [8.885, 8.734, 8.869], [9.034, 5.593, 9.162], [8.655, 2.882, 7.013], [9.243, 1.957, 9.463], [4.42, 7.494, 12.378], [0.513, 3.862, 11.08], [2.5, 2.096, 10.348], [9.29, 1.504, 11.04], [7.491, 9.409, 8.373], [9.236, 10.458, 5.287], [0.541, 7.594, 7.804], [3.481, 8.515, 11.536], [6.641, 9.567, 5.258], [3.904, 3.24, 8.465], [10.012, 4.357, 8.835], [6.673, 9.846, 9.67], [6.643, 8.289, 7.573], [3.288, 6.33, 9.592], [7.73, 5.974, 11.686], [4.388, 7.82, 15.418], [7.672, 0.173, 7.364], [7.507, 1.594, 14.558], [0.144, 10.117, 7.571], [0.609, 8.67, 5.403], [5.844, 3.1, 6.702], [0.024, 8.908, 8.652], [0.727, 7.261, 6.204], [7.322, 1.73, 5.178], [8.976, 7.894, 16.266], [2.202, 2.977, 12.84], [2.006, 5.364, 9.66], [1.306, 0.767, 5.646], [0.179, 10.134, 5.941], [2.744, 7.806, 15.586], [0.671, 2.4, 7.619], [7.942, 7.562, 11.51], [3.73, 6.478, 6.47], [7.495, 7.1, 5.444], [4.948, 1.291, 9.698], [7.357, 3.101, 6.084], [9.528, 7.246, 17.648], [9.014, 2.124, 19.957], [6.678, 7.199, 23.152], [3.396, 1.636, 17.542], [1.218, 2.001, 19.789], [7.826, 1.95, 23.579], [6.923, 5.316, 19.527], [8.152, 3.701, 21.766], [6.62, 1.473, 19.593], [1.369, 6.005, 12.19], [2.576, 5.446, 23.577], [0.178, 3.697, 21.574], [0.139, 8.949, 23.532], [0.852, 0.082, 19.465], [0.503, 0.258, 16.11], [7.827, 8.948, 23.58], [7.383, 3.357, 19.662], [5.426, 3.702, 21.567], [5.19, 10.452, 19.461], [3.789, 2.672, 14.067], [3.004, 7.254, 18.939], [6.678, 3.7, 23.153], [2.582, 8.953, 23.576], [5.385, 8.951, 23.521], [4.018, 8.952, 22.046], [3.591, 0.759, 13.638], [9.269, 8.95, 22.057], [2.581, 1.95, 23.575], [7.311, 0.429, 17.197], [2.897, 3.7, 21.758], [6.806, 9.126, 19.339], [8.389, 4.343, 15.319], [-0.174, 4.178, 17.563], [2.902, 7.2, 21.766], [5.544, 2.898, 13.208], [4.017, 1.952, 22.046], [6.681, 0.198, 23.153], [0.137, 1.951, 23.534], [9.269, 1.951, 22.058], [1.431, 3.698, 23.156], [8.187, 0.195, 18.996], [-0.532, 0.398, 18.102], [8.15, 7.203, 21.761], [5.381, 5.45, 23.524], [1.431, 7.2, 23.157], [5.428, 7.198, 21.565], [0.18, 7.202, 21.572], [7.685, 3.153, 17.716], [2.901, 0.202, 21.759], [1.519, 5.846, 19.318], [7.337, 8.028, 16.458], [1.436, 0.199, 23.158], [4.231, 5.917, 19.907], [5.985, 6.988, 19.592], [2.12, 6.936, 14.432], [2.336, 3.428, 17.895], [1.942, 0.261, 17.721], [0.133, 5.454, 23.525], [4.955, 2.064, 16.096], [7.823, 5.452, 23.576], [4.015, 5.449, 22.048], [1.363, 3.586, 16.144], [5.385, 1.952, 23.52], [4.096, 8.823, 19.992], [9.594, 5.304, 19.98], [0.733, 3.899, 19.427], [9.463, 9.114, 19.94], [8.154, 0.2, 21.767], [0.18, 0.199, 21.577], [5.429, 0.199, 21.567], [-0.128, 7.172, 19.406], [9.265, 5.453, 22.052], [6.918, 1.896, 12.896], [9.212, 6.956, 14.982], [5.591, 8.741, 16.479], [2.382, 7.296, 17.056], [8.986, 3.396, 16.64], [3.967, 1.553, 19.502], [1.46, 8.533, 19.417], [-0.34, 2.213, 16.017], [0.509, 4.76, 14.505], [2.309, 1.897, 15.754], [3.813, 5.018, 12.946], [2.304, 9.106, 12.45], [9.37, 5.39, 14.305], [10.2, 8.537, 12.909], [8.288, 2.442, 11.948], [2.237, 9.362, 15.367], [4.962, 7.468, 17.953], [0.692, 0.46, 14.139], [5.803, 10.045, 15.146], [2.169, 5.379, 13.657], [6.409, 1.058, 15.816], [9.501, 8.713, 11.376], [4.652, 10.205, 17.527], [2.871, 4.35, 15.065], [2.2, 10.238, 13.736]]}, "run_times": ["melt and quench of 2 cells with the learned potential PET-MAD, 64 runs (169 atoms): 3,325 to 6,371 s each on 4 vCPUs (AMD EPYC, Intel Xeon).", "r²SCAN relaxation, 128 runs (169 atoms): 109 to 1,990 s each on 16 vCPUs (AMD EPYC, Intel Xeon).", "HSE06 single point, 4 runs (169 atoms): 419 to 728 s each on 16 vCPUs (AMD EPYC, Intel Xeon)."]}